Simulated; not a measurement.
{"formula": "Ag2ClF2", "space_group": "Fddd", "property": "effective masses", "method": {"name": "r²SCAN without spin–orbit coupling or phonons, as the bare bands' conductivity masses, averaged over each edge's carriers at 300 K", "program": "The DFT code and BoltzTraP2 26.3.1", "known_error": "We have no test on magnets, whose masses depend strongly on the functional."}, "notes": ["A carrier's mass is the harmonic mean over directions.", "The distance to the next band is the least at one k-point, among the states within 0.1 eV of the edge.", "The masses are averaged over magnetic domains.", "The moments are held in their order, which a real crystal may have lost at 300 K. Another order, even of nearly the same energy, can halve or double a heavy mass.", "The remaining notes are on the crystal's structure and ground state.", "r²SCAN can choose the wrong magnetic order, or give one to a crystal that really has none."], "caution": "Some of these results are doubtful; see the notes after them.", "values": {"electron_mass_mₑ": 2.1, "electron_masses_by_direction_mₑ": {"along b": 1.6, "along a": 1.8, "along c": 4.8}, "electron_density_of_states_mass_mₑ": 3.7, "effective_density_of_conduction_states_at_300_K_per_cm3": 1.7e+20, "distance_to_the_next_conduction_band_of_its_spin_eV": 0.0, "hole_mass_mₑ": 2.6, "hole_masses_by_direction_mₑ": {"along b": 1.4, "along a": 2.4, "along c": 15}, "hole_density_of_states_mass_mₑ": 4.0, "effective_density_of_valence_states_at_300_K_per_cm3": 2e+20, "distance_to_the_next_valence_band_of_its_spin_eV": 0.0}, "structure": {"origin_choice": 2, "cell": {"a": 7.739, "b": 9.01, "c": 9.672}, "sites": [["Ag", "16f", 0.125, 0.4, 0.125], ["Cl", "8a", 0.125, 0.125, 0.125], ["F", "16g", 0.125, 0.125, 0.4842]], "relaxed_in": "r²SCAN", "starting_structure": "a calculated one from the Alexandria database"}, "ground_state": {"method": "r²SCAN", "program": "dft", "energy_above_hull_meV_per_atom": 10, "magnetic_order": "antiferromagnetic"}, "notes_on_the_results": {"notes": ["The gap of these bands, 0.11 eV, is well under HSE06's, 0.90, so their edges may be other states than the real ones, or have other shapes.", "The magnetic cell is twice as large as the crystal's primitive cell. That folds the bands, so the next band can be the same one, brought from another wavevector.", "The remaining notes are on the crystal's structure and ground state.", "In r²SCAN, a gap as narrow as this crystal's is often half the real one, or less."]}, "run_times": {"this_property": ["r²SCAN single point with band energies, 7 runs (20 atoms, 300 k-points, spin-polarised): from 50 s (bands at 1 k-point) to 3.4 min (bands at 320 k-points) on 16 vCPUs (Intel Xeon), summing to 13 min.", "BoltzTraP2, band interpolation and Boltzmann transport (20 atoms, 12 bands, 725 irreducible k-points): 21 s on 4 vCPUs (AMD EPYC).", "Together these used 3.5 vCPU-hours."]}}